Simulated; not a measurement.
{"formula": "Y2FeCoGe2C", "space_group": "Cm", "property": "surface energy and work function", "of": {"face": "(2 0 -1)", "terminations": ["Ge, with Fe at 0.43 Å beneath it as cut", "Ge, with Co at 0.44 Å beneath it as cut"]}, "method": {"name": "r²SCAN on a slab", "program": "dft", "known_error": "In our r²SCAN tests on four faces of Fe and Ni, work functions were 0.25 to 1.0 eV too low, and Fe's mean surface energy matched measurement; other magnets' are untested."}, "notes": ["The slab was started in the crystal's magnetic order, and no other was tried at the face.", "The surface stress is rough: in our test on one face of a metal, it went from 0.8 to 1.9 N/m with the mesh and the thickness.", "The moments are sizes, for each element's outermost atoms, however deep those lie. Each is within a sphere whose radius is about 0.4 of its atom's shortest bond, so a change in that bond at the face changes the value by that alone.", "The cut breaks 18.5 Y–Ge (3.08 to 3.10 Å), 4.6 Co–Ge (2.42 Å), 4.6 Fe–Ge (2.41 Å), 4.6 Ge–Ge (2.80 Å), 4.6 Y–Co (3.25 Å) and 4.6 Y–Fe (3.23 Å) bonds per nm², for the two new faces together.", "The slab's two sides differ, so its energy and stress are their means, and any pair of numbers is in the order of the terminations.", "The slab is bare and stoichiometric. A learned potential (PET-OMat) chose its cut and starting positions, from which r²SCAN relaxed it, with its middle held. A reconstruction may have been missed, and no other thickness was tried.", "The remaining notes are on the crystal's structure and ground state.", "r²SCAN puts the magnetic metals Cr, Fe and Co too low in energy beside many of their compounds, so one that has been made can seem unstable, most of all where that element is among its competing phases.", "r²SCAN can give a metal moments that are too large, or that the real one lacks, and can choose the wrong order."], "caution": "The crystal's structure or ground state is in some doubt; see the notes after the results.", "structure": {"cell": {"a": 10.774, "b": 3.948, "c": 6.852, "beta": 128.63}, "sites": [["Y", "2a", 0, 0, 0], ["Y", "2a", 0.1152, 0, 0.5818], ["Fe", "2a", 0.3631, 0, 0.2042], ["Co", "2a", 0.7505, 0, 0.38], ["Ge", "2a", 0.3945, 0, 0.584], ["Ge", "2a", 0.7186, 0, 0.9972], ["C", "2a", 0.5565, 0, 0.2912]], "relaxed_in": "r²SCAN", "starting_structure": "a calculated one from the Open Quantum Materials Database", "slab": {"atoms": 28, "thickness_A": 10.5, "surface_cell": {"a": 5.81, "b": 7.9, "gamma": 109.7}}}, "values": {"mean_surface_energy_J_per_m2": 1.56, "work_function_eV": [4.82, 4.6], "mean_tensile_surface_stress_averaged_over_directions_N_per_m": 0.9, "outer_atoms_move_out_from_slab_middle_A": [{"Ge": 0.05}, {"Ge": 0.04}], "moment_within_spheres_of_topmost_atoms_μB": [{"Fe": 1.84, "Co": 0.88}, {"Fe": 1.78, "Co": 1.01}], "their_moment_within_spheres_in_the_crystal_μB": [{"Fe": 1.62, "Co": 0.88}, {"Fe": 1.62, "Co": 0.88}]}, "ground_state": {"method": "r²SCAN", "program": "dft", "energy_above_hull_meV_per_atom": 16, "magnetic_order": "antiferromagnetic"}, "notes_on_the_results": {"notes": ["The remaining notes are on the crystal's structure and ground state.", "In its magnetic order, a distortion strains the crystal by up to 0.2% and shifts atoms by up to 0.02 Å, which is averaged out in the structure that is given."]}, "run_times": {"this_property": ["The learned potential PET-OMat, first guess at the structure, which DFT may not use (14 atoms): 13 s on 4 vCPUs (AMD EPYC).", "The learned potential PET-OMat, screening and relaxations of candidate slabs, 3 runs (at most 96 atoms): from 1.9 min (1 face) to 4.7 min (14 faces) on 16 vCPUs (AMD EPYC), summing to 8.7 min.", "r²SCAN relaxation in a fixed cell, 4 runs (spin-polarised, cell with vacuum): from 65 s (28 atoms, 35 k-points, 4 steps) to 10 min (84 atoms, 15 k-points, 8 steps) on 16 vCPUs (AMD EPYC), summing to 17 min.", "r²SCAN single point, 8 runs (spin-polarised): from 99 s (28 atoms, 70 k-points, cell with vacuum) to 15 min (84 atoms, 28 k-points, cell with vacuum) on 16 vCPUs (AMD EPYC), summing to 38 min.", "Together these used 17 vCPU-hours.", "These runs were for 4 cuts of its faces together."]}}